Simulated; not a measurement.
{"formula": "RbGaH2", "space_group": "Pnma", "property": "dielectric response", "method": {"name": "r²SCAN perturbation theory, at 0 K", "program": "dft", "known_error": "In our tests against measurements, in r²SCAN, electronic permittivities of main-group and closed-shell compounds were typically 4% too high (65 crystals), and static ones under 20 were 4% off (85, mostly measured at room temperature)."}, "notes": ["The indices and the reflectance, at normal incidence, hold well below the gap and above the vibrations, and the polarisability is by Clausius and Mossotti's relation. A single permittivity is a mean over directions, and the single index and the reflectance follow from the mean electronic permittivity. The principal indices are listed lowest first, and the birefringence is their spread.", "Tensors have x along a and y in the plane of a and b, and a Born tensor is that of the atom at its site's listed position, with a row for each direction of the field. An element's sites are numbered in the structure's order.", "The listed frequencies are harmonic, at Γ and transverse, with each degenerate set given once. Stability away from Γ wasn't calculated.", "The remaining notes are on the crystal's structure and ground state.", "The gap in r²SCAN is typically 20 to 30% too narrow, by our tests."], "caution": "Some of these results are doubtful; see the notes after them.", "values": {"static_permittivity": 7.77, "electronic_permittivity": 4.76, "ionic_permittivity": 3.02, "refractive_index": 2.18, "principal_refractive_indices": [1.833, 1.861, 2.73], "birefringence": 0.897, "reflectance_below_the_gap": 0.138, "electronic_polarisability_Å3_per_formula_unit": 10.5, "static_permittivity_tensor": [[6.82, 0, 0], [0, 10.2, 0], [0, 0, 6.31]], "electronic_permittivity_tensor": [[3.46, 0, 0], [0, 7.45, 0], [0, 0, 3.36]], "born_charges_e": [{"site": "Rb", "mean": 1.11, "tensor": [[1.16, 0, -0.23], [0, 0.95, 0], [-0.28, 0, 1.22]]}, {"site": "Ga", "mean": 0.51, "tensor": [[0.62, 0, 0.04], [0, 0.45, 0], [0.03, 0, 0.47]]}, {"site": "H1", "mean": -0.8, "tensor": [[-0.52, 0, -0.14], [0, -0.74, 0], [-0.19, 0, -1.12]]}, {"site": "H2", "mean": -0.83, "tensor": [[-1.26, 0, 0.15], [0, -0.66, 0], [0.17, 0, -0.57]]}], "infrared_active_frequencies_cm-1": [47, 56, 80, 85, 86, 100, 109, 396, 398, 518, 539, 802, 804, 1472, 1476, 1528, 1561], "permittivity_that_each_adds": [0.24, 0.01, 0.25, 0.16, 0.0, 0.55, 0.37, 0.19, 0.06, 0.65, 0.1, 0.13, 0.05, 0.04, 0.14, 0.08, 0.0], "other_optical_frequencies_cm-1": [47, 57, 63, 65, 76, 78, 78, 95, 141, 142, 199, 199, 247, 248, 456, 464, 524, 543, 685, 687, 704, 706, 802, 823, 1509, 1538, 1586, 1593], "highest_polar_longitudinal_frequency_cm-1": 1598}, "structure": {"cell": {"a": 7.464, "b": 4.488, "c": 9.462}, "sites": [["Rb", "4c", 0.1235, 0.25, 0.1746], ["Ga", "4c", 0.0629, 0.25, 0.5342], ["H", "4c", 0.1003, 0.25, 0.7057], ["H", "4c", 0.2757, 0.25, 0.4821]], "relaxed_in": "r²SCAN", "starting_structure": "a measured one, of the deuterated compound, from the Crystallography Open Database"}, "ground_state": {"method": "r²SCAN", "program": "dft", "energy_above_hull_meV_per_atom": 0, "magnetic_order": "none"}, "notes_on_the_results": {"notes": ["The k-mesh may be coarse for the vibrations. It wasn't refined further, since a small error in their forces would change the static permittivity by under 4%.", "Of the 3.02 that the ions add to the mean permittivity, 0.65 comes from the vibration at 518 cm⁻¹ (kinetic energy 99% H), 0.55 from that at 100 cm⁻¹ (57% Rb and 42% Ga) and 0.37 from that at 109 cm⁻¹ (59% Rb and 39% Ga). The lowest vibration that adds 0.1 or more is at 47 cm⁻¹ (71% Rb and 29% Ga), and adds 0.24. The polar vibrations' mean frequency, weighted by what each adds and taken over inverse squares, is 106 cm⁻¹.", "The lowest optical vibration's kinetic energy is 71% Rb and 29% Ga, and the highest one's 99% H.", "The structure's symmetry forbids piezoelectricity."]}, "run_times": {"this_property": ["r²SCAN DFPT Γ-point phonons, permittivity and Born charges with their ground state (16 atoms, 54 k-points, 588-point k-mesh for the density and further k-points of its own for the field's response): 2.6 min on 16 vCPUs (AMD EPYC)."]}}